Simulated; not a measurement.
{"molecule": "IrCl(CO)", "what": "How carbonylchloroiridium ionises, takes up an electron and breaks into ions, in the gas", "formula": "CClIrO", "ligands": {"CO": "carbonyl"}, "about": "Each species is calculated as one molecule in vacuum, in its lowest form found. Molecules are chosen to fill series, and some have never been made.", "series": ["The ions of MCl(CO), in the gas", "The ions of Ir(CO)X, in the gas", "The ions of IrCl(CO)ₙ, in the gas", "Ions by the loss of Cl from MCl(CO), in the gas", "Ions by the loss of X from Ir(CO)X, in the gas", "Ions by the loss of Cl from IrCl(CO)ₙ, in the gas", "Ions by the loss of CO from MCl(CO), in the gas", "Ions by the loss of CO from Ir(CO)X, in the gas", "Ions by the loss of CO from IrCl(CO)ₙ, in the gas"], "method": {"program": "PySCF 2.15.1, with density fitting. Our own code converges most of its orbitals, by direct minimisation, moves the atoms, and does some of its sums in a faster order.", "structures": "Relaxed in ωB97X-D3(BJ) and def2-TZVP (def2-SVP on C and H past 12 atoms), with core potentials beyond Kr, and with diffuse s and p functions for an anion. Differences of its forces gave the harmonic vibrations. Hirshfeld's charges and spins rest on spherical, spin-restricted Hartree–Fock atoms in their ground configurations, with fractional fillings.", "search": "A neutral's shapes, conformers and spins were searched with the learned potential OrbMol-v2, and then with DFT. Each ion was relaxed in its likely spins, first in def2-SVP, from the neutral's structure, from forms that the potential proposed and, with up to 8 atoms, from stretched and bent ones. It's the lowest form that any start reached, even if its bonds changed. Other isomers weren't searched for, and may lie lower.", "energies": "Differences of single points on those structures, with all electrons and scalar relativity (X2C), in x2c-TZVPPall with diffuse s, p and d functions (on H, x2c-TZVPall with a diffuse s). Each electronic state is the lowest found in ωB97X-D3(BJ), and the other methods start from it. Open shells are unrestricted, and so is a singlet where that was found to lower it. The main method is ωB97M-V, whose VV10 term is added after convergence, and B2GP-PLYP is a double hybrid. Each species has the spin that is lowest in ωB97M-V, unless all three other functionals put another lower. PBE0, and r²SCAN more so, tend to spread a hole or an extra electron too widely, which makes such ions too stable. An anion counts only if it holds its electron, in ωB97M-V and at its own structure, since the energy of one that doesn't depends on the basis.", "CCSD(T)": "On BHandHLYP's determinant of the same state, in x2c-QZVPPall with diffuse s to f functions (on H, x2c-TZVPPall with diffuse s and p). The empty orbitals are cut to the natural ones with fillings over about 10⁻⁴, and MP2 adds the rest. The valence is correlated, with the outer core of groups 1 to 12 and the filled d shell of groups 13 and 14. It isn't extrapolated to a complete basis.", "shared_terms": "Every method's value includes the same spin–orbit shift, from two-component X2C with Boettger's screening, in a split-valence basis, with 30% exact and 70% non-collinear Slater exchange, whose spin part is scaled where a transition metal's spin would otherwise change. In tests that scaling itself lowered a state by up to 0.14 eV (2% of an ionisation energy), and which states had it isn't recorded. The shift can also miss much of a degenerate level's lowering, which matters most in small radicals of heavy metals. Adiabatic values and thresholds are for 0 K, with the same unscaled zero-point energies. Vertical ones have none. An affinity is positive where the anion lies below the neutral.", "neutrals_whose_search_was_refined_in_PBE0-D3(BJ)_in_dft": ["IrCl(CO)", "IrCl", "CO"]}, "checks_against_measurements": ["On 24 measured vertical ionisation energies of transition metals' compounds (d⁰ and d¹⁰ halides and oxides, metallocenes and two carbonyls), ωB97M-V is off by a mean of 0.22 eV (2.3%), which passes the limit of 5% that was set beforehand, as do its trends. It had no case like this one, so this counts as unchecked.", "On 23 measured adiabatic ionisation energies of transition metals' compounds (small oxides, carbonyls, Cp compounds and three monofluorides), ωB97M-V is off by a mean of 0.22 eV (2.9%), which passes the limit of 5% that was set beforehand, as do its trends. It had no case like this one, so this counts as unchecked.", "On 36 measured adiabatic electron affinities of transition metals' compounds (mostly oxides and carbonyls, with only two halides), ωB97M-V is off by a mean of 0.20 eV (9.8%), which passes the limit of 12% that was set beforehand, as do its trends. It had no case like this one, so this counts as unchecked.", "On 14 measured vertical detachment energies (two thirds of them of metal halides' closed-shell anions), ωB97M-V is off by a mean of 0.13 eV (2.7%), but that is too few to judge. It gave no value for 1 more. Its mean signed error is -2.0%, and its largest is 0.22 eV. Its differences between related molecules are 17% off, and 5 of the 5 that are clearly not zero have the right sign. The other methods' mean errors are PBE0-D3(BJ) 11.1% on 14, r²SCAN-D4 15.0% on 14, B2GP-PLYP-D3(BJ) 5.4% on 14, CCSD(T) 1.2% on 14.", "On 16 measured thresholds of dissociative ionisation (of halomethanes, three hydrides and three carbonyls), ωB97M-V is off by a mean of 0.25 eV (2.1%), which passes the limit of 3% that was set beforehand, as do its trends. It had no case like this one, so this counts as unchecked.", "Vertical affinities and the other thresholds have no check of their own."], "check_of_the_search": "120 of these molecules, of up to 25 atoms, were drawn at random and calculated again from other starts, with twice the search. Of 63 main-group ones, 59 kept their ionisation energies and adiabatic affinity within 0.05 eV (about 0.5% of an ionisation energy), and in 1 a value changed by over 0.2 eV or only one search found the ion. Of 57 with a transition metal, 54 kept their ionisation energies and adiabatic affinity within 0.05 eV (about 0.5% of an ionisation energy), and in none a value changed by over 0.2 eV or only one search found the ion.", "check_in_a_second_code": "Psi4 1.11 repeated ωB97M-V's single points for 56 small molecules drawn at random, from its own first guess and with no search for the electronic state. Of 99 adiabatic ionisation energies and affinities, 88 agree within 0.02 eV (about 0.2% of an ionisation energy, or 1% of an affinity), and 9 differ by over 0.1 eV. In 8 of those Psi4's total energies are the higher, as they would be if it stopped in a higher state. The median difference is 0.3 meV. ", "doubts": ["Some of these results are doubtful; see the notes after them."], "ionisation": {"vertical_ionisation_energy": {"eV": {"ωB97M-V": 9.74, "PBE0-D3(BJ)": 9.69, "r²SCAN-D4": 9.66, "B2GP-PLYP-D3(BJ)": 9.78, "CCSD(T)": 9.79}, "agreement": "They agree on its sign, and span 0.13 eV (1% of ωB97M-V's).", "of_which_eV": {"spin–orbit": -0.15}}, "adiabatic_ionisation_energy": {"eV": {"ωB97M-V": 9.22, "PBE0-D3(BJ)": 9.22, "r²SCAN-D4": 9.15, "B2GP-PLYP-D3(BJ)": 9.23, "CCSD(T)": 9.2}, "agreement": "They agree on its sign, and span 0.08 eV (1% of ωB97M-V's).", "of_which_eV": {"zero-point": 0.01, "spin–orbit": 0.1}}, "the_ion's_relaxation_from_the_neutral's_structure_in_ωB97M-V_eV": -0.79, "the_orbital_that_is_emptied_in_ωB97M-V": {"percent_on": {"Cl 3p": 50, "Ir 5d": 38, "O 2p": 6, "C 2p": 5}, "rms_radius_Å": 1.9, "without_that_electron_it_is_a": "quartet"}}, "attachment": {"vertical_electron_affinity": {"eV": {"ωB97M-V": 3.01, "PBE0-D3(BJ)": 3.0, "r²SCAN-D4": 3.08, "B2GP-PLYP-D3(BJ)": 3.29, "CCSD(T)": 3.22}, "agreement": "They agree on its sign, and span 0.29 eV (10% of ωB97M-V's).", "of_which_eV": {"spin–orbit": -0.06}}, "adiabatic_electron_affinity": {"eV": {"ωB97M-V": 3.15, "PBE0-D3(BJ)": 3.15, "r²SCAN-D4": 3.26, "B2GP-PLYP-D3(BJ)": 3.46, "CCSD(T)": 3.39}, "agreement": "They agree on its sign, and span 0.31 eV (10% of ωB97M-V's).", "of_which_eV": {"zero-point": -0.01, "spin–orbit": -0.05}}, "anion's_vertical_detachment_energy": {"eV": {"ωB97M-V": 3.3, "PBE0-D3(BJ)": 3.27, "r²SCAN-D4": 3.33, "B2GP-PLYP-D3(BJ)": 3.55, "CCSD(T)": 3.49}, "agreement": "They agree on its sign, and span 0.28 eV (8% of ωB97M-V's).", "of_which_eV": {"spin–orbit": -0.05}}, "the_ion's_relaxation_from_the_neutral's_structure_in_ωB97M-V_eV": -0.13, "the_extra_electron's_orbital_in_the_relaxed_anion_in_ωB97M-V": {"percent_on": {"Ir 6s": 48, "Ir 5d": 47}, "rms_radius_Å": 1.6, "without_that_electron_it_is_a": "triplet"}}, "breaking": {"a_threshold_is": "The least energy that an electron has to bring, for two parts at rest in their lowest forms. An ion can appear later than that, since no barrier or rate of breaking is calculated, and attachment happens only at the molecule's resonances, which aren't calculated either. A negative threshold means that the step gives out energy. To break a bond into neutrals or an ion pair, an electron usually has to excite the molecule first, which can take several eV more than the energy given. Only the breaks that are listed were calculated, and another, such as one within a ligand or the loss of H2 or HX, may need less.", "breaks": [{"parts": [{"species": "Ir(CO)", "name": "carbonyliridium", "spins": {"Ir(CO)": "doublet", "Ir(CO)⁺": "triplet", "Ir(CO)⁻": "singlet"}, "in_ωB97M-V_eV": {"adiabatic ionisation energy": 8.41, "adiabatic electron affinity": 0.89}}, {"species": "Cl", "name": "chlorine atom", "spins": {"Cl": "doublet", "Cl⁺": "triplet", "Cl⁻": "singlet"}, "in_ωB97M-V_eV": {"adiabatic ionisation energy": 12.99, "adiabatic electron affinity": 3.59}}], "thresholds": [{"bond dissociation energy at 0 K": "IrCl(CO) → Ir(CO) + Cl", "eV": {"ωB97M-V": 3.5, "PBE0-D3(BJ)": 3.51, "r²SCAN-D4": 3.52, "B2GP-PLYP-D3(BJ)": 3.26, "CCSD(T)": 3.29}, "agreement": "They agree on its sign, and span 0.26 eV (7% of ωB97M-V's).", "of_which_eV": {"zero-point": -0.03, "spin–orbit": 0.03}}, {"dissociative ionisation": "e⁻ + IrCl(CO) → Ir(CO)⁺ + Cl + 2 e⁻", "eV": {"ωB97M-V": 11.91, "PBE0-D3(BJ)": 12.07, "r²SCAN-D4": 12.25, "B2GP-PLYP-D3(BJ)": 12.02, "CCSD(T)": 11.97}, "agreement": "They agree on its sign, and span 0.34 eV (3% of ωB97M-V's).", "of_which_eV": {"zero-point": -0.03, "spin–orbit": 0.0}, "dissociation_energy_of_IrCl(CO)⁺_into_these_in_ωB97M-V_eV": 2.7}, {"dissociative ionisation": "e⁻ + IrCl(CO) → Ir(CO) + Cl⁺ + 2 e⁻", "eV": {"ωB97M-V": 16.49, "PBE0-D3(BJ)": 16.48, "r²SCAN-D4": 16.55, "B2GP-PLYP-D3(BJ)": 16.15, "CCSD(T)": 16.19}, "agreement": "They agree on its sign, and span 0.40 eV (2% of ωB97M-V's).", "of_which_eV": {"zero-point": -0.03, "spin–orbit": 0.06}, "dissociation_energy_of_IrCl(CO)⁺_into_these_in_ωB97M-V_eV": 7.27}, {"dissociative attachment": "e⁻ + IrCl(CO) → Ir(CO)⁻ + Cl", "eV": {"ωB97M-V": 2.61, "PBE0-D3(BJ)": 2.32, "r²SCAN-D4": 2.25, "B2GP-PLYP-D3(BJ)": 1.78, "CCSD(T)": 1.85}, "agreement": "They agree on its sign, and span 0.83 eV (32% of ωB97M-V's).", "of_which_eV": {"zero-point": -0.03, "spin–orbit": 0.38}, "dissociation_energy_of_IrCl(CO)⁻_into_these_in_ωB97M-V_eV": 5.76}, {"dissociative attachment": "e⁻ + IrCl(CO) → Ir(CO) + Cl⁻", "eV": {"ωB97M-V": -0.08, "PBE0-D3(BJ)": -0.01, "r²SCAN-D4": -0.05, "B2GP-PLYP-D3(BJ)": -0.25, "CCSD(T)": -0.23}, "agreement": "They leave its sign open, as one is within 0.05 eV of zero, and span 0.24 eV (300% of ωB97M-V's).", "of_which_eV": {"zero-point": -0.03, "spin–orbit": 0.07}, "dissociation_energy_of_IrCl(CO)⁻_into_these_in_ωB97M-V_eV": 3.06}, {"ion pair": "e⁻ + IrCl(CO) → Ir(CO)⁺ + Cl⁻ + e⁻", "eV": {"ωB97M-V": 8.33, "PBE0-D3(BJ)": 8.55, "r²SCAN-D4": 8.68, "B2GP-PLYP-D3(BJ)": 8.51, "CCSD(T)": 8.45}, "agreement": "They agree on its sign, and span 0.35 eV (4% of ωB97M-V's).", "of_which_eV": {"zero-point": -0.03, "spin–orbit": 0.04}}]}, {"parts": [{"species": "IrCl", "name": "iridium monochloride", "spins": {"IrCl": "triplet", "IrCl⁺": "quartet", "IrCl⁻": "quartet"}, "in_ωB97M-V_eV": {"adiabatic ionisation energy": 9.02, "adiabatic electron affinity": 1.75}}, {"species": "CO", "name": "carbon monoxide", "spins": {"CO": "singlet", "CO⁺": "doublet"}, "in_ωB97M-V_eV": {"adiabatic ionisation energy": 14.21}, "notes": ["No form of CO⁻ was found that holds its electron and lies less than 1 eV above CO, in ωB97X-D3(BJ) and without zero-point energy."]}], "thresholds": [{"bond dissociation energy at 0 K": "IrCl(CO) → IrCl + CO", "eV": {"ωB97M-V": 2.38, "PBE0-D3(BJ)": 2.84, "r²SCAN-D4": 2.95, "B2GP-PLYP-D3(BJ)": 2.73, "CCSD(T)": 2.54}, "agreement": "They agree on its sign, and span 0.57 eV (24% of ωB97M-V's).", "of_which_eV": {"zero-point": -0.09, "spin–orbit": -0.22}}, {"dissociative ionisation": "e⁻ + IrCl(CO) → IrCl⁺ + CO + 2 e⁻", "eV": {"ωB97M-V": 11.4, "PBE0-D3(BJ)": 11.8, "r²SCAN-D4": 12.0, "B2GP-PLYP-D3(BJ)": 11.82, "CCSD(T)": 11.57}, "agreement": "They agree on its sign, and span 0.60 eV (5% of ωB97M-V's).", "of_which_eV": {"zero-point": -0.08, "spin–orbit": -0.24}, "dissociation_energy_of_IrCl(CO)⁺_into_these_in_ωB97M-V_eV": 2.19}, {"dissociative ionisation": "e⁻ + IrCl(CO) → IrCl + CO⁺ + 2 e⁻", "eV": {"ωB97M-V": 16.59, "PBE0-D3(BJ)": 16.81, "r²SCAN-D4": 16.78, "B2GP-PLYP-D3(BJ)": 16.75, "CCSD(T)": 16.54}, "agreement": "They agree on its sign, and span 0.27 eV (2% of ωB97M-V's).", "of_which_eV": {"zero-point": -0.08, "spin–orbit": -0.22}, "dissociation_energy_of_IrCl(CO)⁺_into_these_in_ωB97M-V_eV": 7.38}, {"dissociative attachment": "e⁻ + IrCl(CO) → IrCl⁻ + CO", "eV": {"ωB97M-V": 0.62, "PBE0-D3(BJ)": 0.99, "r²SCAN-D4": 1.0, "B2GP-PLYP-D3(BJ)": 0.86, "CCSD(T)": 0.55}, "agreement": "They agree on its sign, and span 0.45 eV (73% of ωB97M-V's).", "of_which_eV": {"zero-point": -0.1, "spin–orbit": -0.05}, "dissociation_energy_of_IrCl(CO)⁻_into_these_in_ωB97M-V_eV": 3.77}, {"ion pair": "e⁻ + IrCl(CO) → IrCl⁻ + CO⁺ + e⁻", "eV": {"ωB97M-V": 14.84, "PBE0-D3(BJ)": 14.97, "r²SCAN-D4": 14.84, "B2GP-PLYP-D3(BJ)": 14.88, "CCSD(T)": 14.54}, "agreement": "They agree on its sign, and span 0.43 eV (3% of ωB97M-V's).", "of_which_eV": {"zero-point": -0.09, "spin–orbit": -0.05}}]}], "notes": ["In ωB97M-V the lowest dissociative ionisation here is e⁻ + IrCl(CO) → IrCl⁺ + CO + 2 e⁻, at 11.40 eV. It's the lowest in the other methods too.", "In ωB97M-V the lowest dissociative attachment here is e⁻ + IrCl(CO) → Ir(CO) + Cl⁻, at -0.08 eV. It's the lowest in the other methods too."]}, "structures": [{"species": "IrCl(CO)", "spin": "triplet", "⟨S²⟩_in_ωB97M-V": 2.01, "spins_relaxed": ["singlet", "triplet"], "electronic_energies_of_other_low_spins_over_this_one_eV": {"singlet": {"ωB97M-V": 0.23, "PBE0-D3(BJ)": 0.25, "r²SCAN-D4": 0.24, "B2GP-PLYP-D3(BJ)": 0.26, "note": "This is a mixture of spins (⟨S²⟩ is 0.99 in ωB97M-V), so the pure singlet's gap may differ much. It's probably about twice as large."}}, "in_ωB97X-D3(BJ)": {"parts": [{"part": "Ir", "count": 1, "Hirshfeld_charge_e": 0.33, "Hirshfeld_spin": 1.97}, {"part": "Cl", "count": 1, "distances_Å": {"Ir–Cl": 2.283}, "Hirshfeld_charge_e": -0.31, "Hirshfeld_spin": 0.02}, {"part": "CO", "count": 1, "distances_Å": {"Ir–C": 1.874}, "Hirshfeld_charge_e": -0.02, "Hirshfeld_spin": 0.01}], "angles_degrees": {"C–Ir–Cl": [180]}, "zero_point_energy_eV": 0.251, "harmonic_wavenumbers_cm⁻¹": "51 52 378 448 449 511 2159", "atoms_Å": "Ir 0.000 0.000 0.000; Cl -1.298 -1.822 -0.457; C 1.064 1.495 0.382; O 1.711 2.403 0.616"}}, {"species": "IrCl(CO)⁺", "spin": "doublet", "⟨S²⟩_in_ωB97M-V": 0.76, "spins_relaxed": ["doublet", "quartet"], "starts_relaxed": {"by the learned potential": 32, "by DFT": 10}, "in_ωB97X-D3(BJ)": {"parts": [{"part": "Ir", "count": 1, "Hirshfeld_charge_e": 0.62, "Hirshfeld_spin": 0.81}, {"part": "Cl", "count": 1, "distances_Å": {"Ir–Cl": 2.125}, "Hirshfeld_charge_e": 0.13, "Hirshfeld_spin": 0.2}, {"part": "CO", "count": 1, "distances_Å": {"Ir–C": 1.839}, "Hirshfeld_charge_e": 0.25, "Hirshfeld_spin": -0.01}], "angles_degrees": {"C–Ir–Cl": [95]}, "zero_point_energy_eV": 0.266, "harmonic_wavenumbers_cm⁻¹": "111 427 458 484 530 2277", "atoms_Å": "Ir 0.000 0.000 0.000; Cl 1.245 -0.370 1.682; C 0.785 1.602 -0.444; O 1.290 2.577 -0.683"}}, {"species": "IrCl(CO)⁻", "spin": "doublet", "⟨S²⟩_in_ωB97M-V": 0.76, "spins_relaxed": ["doublet", "quartet"], "starts_relaxed": {"by the learned potential": 18, "by DFT": 6}, "in_ωB97X-D3(BJ)": {"parts": [{"part": "Ir", "count": 1, "Hirshfeld_charge_e": -0.23, "Hirshfeld_spin": 1.05}, {"part": "Cl", "count": 1, "distances_Å": {"Ir–Cl": 2.342}, "Hirshfeld_charge_e": -0.45, "Hirshfeld_spin": 0.01}, {"part": "CO", "count": 1, "distances_Å": {"Ir–C": 1.791}, "Hirshfeld_charge_e": -0.32, "Hirshfeld_spin": -0.06}], "angles_degrees": {"C–Ir–Cl": [180]}, "zero_point_energy_eV": 0.258, "harmonic_wavenumbers_cm⁻¹": "80 81 313 549 550 605 1991", "atoms_Å": "Ir 0.000 0.000 0.000; Cl -1.264 -1.948 -0.309; C 0.965 1.491 0.234; O 1.594 2.465 0.386"}}], "notes_on_the_results": {"doubts": ["ωB97M-V is 0.76 eV from CCSD(T) for e⁻ + IrCl(CO) → Ir(CO)⁻ + Cl, so the main value is unsure.", "The spin–orbit shift, which is only rough for a transition metal's ions, is 0.38 eV for e⁻ + IrCl(CO) → Ir(CO)⁻ + Cl.", "The doublet of IrCl⁻ lies too close to its quartet to be sure of its spin."]}, "run_times": ["ωB97X-D3(BJ) relaxations of a neutral species, with its vibrations, and its single points in four functionals and with spin–orbit coupling, and its ions at that structure, its Hartree–Fock orbitals and its dipole in small fields, in PySCF, 5 runs (1 to 4 atoms): 20 to 930 s each on 4 vCPUs (AMD EPYC, Intel Xeon).", "CCSD(T) in a quadruple-zeta basis, in PySCF, 6 runs (4 atoms): 354 to 607 s each on 16 vCPUs (AMD EPYC, Intel Xeon).", "search over the ions' shapes, conformers and spins, with the learned potential OrbMol-v2, 2 runs (3 to 4 atoms): 16 to 22 s each on 4 vCPUs (AMD EPYC).", "ωB97X-D3(BJ) relaxations of a cation, with its vibrations, and its single points in four functionals and with spin–orbit coupling, in PySCF, 5 runs (1 to 4 atoms): 14 to 644 s each on 4 vCPUs (AMD EPYC).", "ωB97X-D3(BJ) relaxations of an anion, with its vibrations, and its single points in four functionals and with spin–orbit coupling, in PySCF, 4 runs (1 to 4 atoms): 13 to 528 s each on 4 vCPUs (AMD EPYC, Intel Xeon).", "search over shapes, conformers and spins, with the learned potential OrbMol-v2 (3 atoms): 11 s on 4 vCPUs (Intel Xeon).", "CCSD(T) in a quadruple-zeta basis, in PySCF, 9 runs (2 to 3 atoms): 80 to 381 s each on 8 vCPUs (AMD EPYC, Intel Xeon).", "CCSD(T) in a quadruple-zeta basis, in PySCF, 5 runs (1 to 2 atoms): 6 to 11 s each on 4 vCPUs (AMD EPYC).", "ωB97X-D3(BJ) relaxations of an anion, in PySCF (2 atoms): 14 s on 4 vCPUs (AMD EPYC)."]}